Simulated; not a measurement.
{"formula": "V3Rh3Pt2", "space_group": "Immm", "property": "magnetic ground state among collinear orders", "method": {"name": "r²SCAN", "program": "dft", "known_error": "On metals of V to Ni other than oxides and halides in our tests, it told rightly whether a magnet has a net moment or is an antiferromagnet in 82 of 96, made strong magnets' net moments 14% too large on average, and gave moments to 13 of 22 that have no magnetic order. Its competing phases and elements may have used any of our builds. Put on one zero, their energies agreed within 0.13 meV per atom in nine of ten, but about one magnetic run in fifty ended in another state."}, "notes": ["The moments are spins alone, and a site's is that within a sphere whose radius is about 0.4 of its atom's shortest bond.", "A label such as V1 counts that element's sites, in the structure's order.", "The values with spin–orbit coupling rest on a further run, with no atom moved and the spins started along c. All the others leave it out.", "Plain r²SCAN's moments in the antiferromagnetic metals that we tested were about right where the measured ones are large, but 1 to 2 μB too high where those are about 2 μB or less. Plain r²SCAN also gives moments, small or large, to many metals that have no magnetic order."], "caution": "Some of these results are doubtful; see the notes after them.", "structure": {"cell": {"a": 3.714, "b": 3.861, "c": 15.484}, "sites": [["V", "2a", 0, 0, 0], ["V", "4j", 0.5, 0, 0.3762], ["Rh", "2c", 0.5, 0.5, 0], ["Rh", "4j", 0.5, 0, 0.1202], ["Pt", "4i", 0, 0, 0.2537]], "relaxed_in": "r²SCAN", "starting_structure": "a calculated one from the Alexandria database"}, "values": {"magnetic_order": "antiferromagnetic", "kind_of_order_is_decided_in_this_method": true, "net_moment_μB_per_formula_unit": 0.0, "site_moments_μB": {"V1": [0.57, -0.57], "V2": [0.97, -0.97, 0.7, -0.7], "Pt": [0.03, -0.03]}, "with_spin_orbit": {"sizes_of_spin_moments_μB": {"V": {"from": 0.51, "to": 0.95}}}, "without_it_on_the_same_k_points": {"sizes_of_spin_moments_μB": {"V": {"from": 0.52, "to": 0.96}}}, "list_of_orders": [{"order": "the ground state's order (spins opposed in half of the V1–V2 pairs at 2.70 Å and half of the V1–V1 pairs at 3.73 Å)", "energy_meV_per_magnetic_atom": -10.9}, {"order": "spins opposed in all of the V1–V2 pairs at 2.70 Å and all of the V1–V1 pairs at 3.73 Å (0.2 to 0.6 μB on V)", "energy_meV_per_magnetic_atom": -1.8}, {"order": "spins opposed in all of the V1–V2 pairs at 2.70 Å and none of the V1–V1 pairs at 3.73 Å (0.3 to 0.6 μB on V)", "energy_meV_per_magnetic_atom": -1.5}, {"order": "parallel spins (0.4 μB on only 1/3 of the V)", "energy_meV_per_magnetic_atom": 0}]}, "ground_state": {"method": "r²SCAN", "program": "dft", "energy_above_hull_meV_per_atom": 84}, "notes_on_the_results": {"notes": ["By their coarse meshes of k-points, the list's energies can be several meV off.", "Spins are opposed in half of the V1–V2 pairs at 2.72 Å and in half of the V1–V1 pairs at 3.71 Å.", "This is the lowest state found from eight collinear starts. The list's distances and energies, per V, are from rougher runs with fewer k-points, on the structure relaxed from parallel spins. With the two compared states relaxed and with the full k-points, this state lies 10.9 meV per V below parallel spins. The list leaves out further states, from 0.0 up.", "In its magnetic order, a distortion shifts atoms by up to 0.01 Å, which is averaged out in the structure that is given."]}}